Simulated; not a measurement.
{"formula": "Sr3Fe3TaSi2O14", "space_group": "P321", "property": "magnetic ground state among collinear orders", "method": {"name": "r²SCAN+U (U = 2.5 eV on Fe)", "program": "dft", "known_error": "On oxides and halides with a U in our tests, it told rightly whether a magnet has a net moment or is an antiferromagnet in 158 of 184, missed measured ordered moments by 0.3 μB on average, and gave an order to 10 of 11 that really have none. Its competing phases and elements may have used one too. Put on one zero, their energies agreed within 0.13 meV per atom in nine of ten, but about one magnetic run in fifty ended in another state."}, "notes": ["The moments are spins alone, and a site's is that within a sphere whose radius is about 0.4 of its atom's shortest bond.", "A label such as O2 counts that element's sites, in the structure's order.", "The values with spin–orbit coupling rest on a further run, with no atom moved and the spins started along c. All the others leave it out.", "In our tests on oxides, the gap in r²SCAN with a U missed measured ones by 0.5 eV on average, and was about as often too wide as too narrow."], "caution": "Some of these results are doubtful; see the notes after them.", "values": {"magnetic_order": "ferrimagnetic", "kind_of_order_is_decided_in_this_method": false, "net_moment_μB_per_formula_unit": 5.0, "magnetisation_T": 0.19, "site_moments_μB": {"Fe": [3.82, -3.82], "O2": [0.15, 0.12, -0.11], "O3": [0.11, -0.1]}, "with_spin_orbit": {"sizes_of_spin_moments_μB": {"Fe": 3.82, "O": {"from": 0.0, "to": 0.15}}, "net_spin_moment_μB_per_formula_unit": 5.0}, "without_it_on_the_same_k_points": {"sizes_of_spin_moments_μB": {"Fe": 3.82, "O": {"from": 0.0, "to": 0.15}}, "net_spin_moment_μB_per_formula_unit": 5.0}, "list_of_orders": [{"order": "the ground state's order (spins opposed in 2/3 of the Fe–Fe pairs at 3.58 Å, none at 5.15 Å and 2/3 at 5.52 Å)", "energy_meV_per_magnetic_atom": -22}, {"order": "spins opposed in 2/3 of the Fe–Fe pairs at 3.58 Å, all at 5.15 Å and 2/3 at 5.52 Å", "energy_meV_per_magnetic_atom": -19.7}, {"order": "spins opposed in 2/3 of the Fe–Fe pairs at 3.58 Å, none at 5.15 Å and 1/3 at 5.52 Å", "energy_meV_per_magnetic_atom": -18.5}, {"order": "spins opposed in 2/3 of the Fe–Fe pairs at 3.58 Å, all at 5.15 Å and 1/3 at 5.52 Å", "energy_meV_per_magnetic_atom": -16.5}, {"order": "parallel spins", "energy_meV_per_magnetic_atom": 0}]}, "structure": {"cell": {"a": 8.33, "c": 5.141}, "sites": [["Sr", "3e", 0.43, 0, 0], ["Fe", "3f", 0.751, 0, 0.5], ["Ta", "1a", 0, 0, 0], ["Si", "2d", "1/3", "2/3", 0.4606], ["O", "2d", "1/3", "2/3", 0.7718], ["O", "6g", 0.0859, 0.2191, 0.77], ["O", "6g", 0.1671, 0.6922, 0.3288]], "relaxed_in": "r²SCAN+U (U = 2.5 eV on Fe)", "starting_structure": "a calculated one from the Materials Cloud three-dimensional crystals database, as copied in the data set Massive Atomic Diversity"}, "ground_state": {"method": "r²SCAN+U", "program": "dft", "energy_above_hull_meV_per_atom": 10}, "notes_on_the_results": {"notes": ["By their coarse meshes of k-points, the list's energies can be several meV off.", "The magnetic order is undecided, since most of the net moment is that of Fe spins, alone or in chains or layers, on which the other spins' couplings largely cancel, and no order was obtained that differs only in that these alternate. The values are for the one that ends lowest. Spins are opposed in 2/3 of the Fe–Fe pairs at 3.59 Å and in none at 5.14 Å.", "This is the lowest state found from nine collinear starts. The list's distances and energies, per Fe, are from rougher runs with fewer k-points, on the structure relaxed from parallel spins. With the two compared states relaxed and with the full k-points, this state lies 22 meV per Fe below parallel spins. The list leaves out further states, from −14.9 up.", "By our own fit to the orders' energies, the Fe–Fe pairs at 3.58 Å favour opposed spins, yet this order has 1/3 of them parallel. So a non-collinear order, which this search leaves out, is likely to be lower.", "In its magnetic order, a distortion shifts atoms by up to 0.01 Å, which is averaged out in the structure that is given."]}}